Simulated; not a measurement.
{"formula": "Na3OsO5", "space_group": "P3_121", "property": "Bader charges", "method": {"name": "r²SCAN, with Bader's analysis of the density", "program": "our DFT code", "known_error": "In our tests on over 100 crystals, our DFT code's and VASP's mean charges of an element differed by 0.01 e in the median, and by about 0.3 e at most, in perchlorates, where our DFT code's match a calculation with all the electrons."}, "notes": ["Sites are numbered by element in the order of the structure's list, and are given only where an element's atoms differ by 0.05 e or more.", "A Bader charge is not an oxidation state: in a salt it's usually smaller, and in an alloy it also counts how the atoms share the space.", "Our own script averages the atoms' charges, and gives any maximum of the density on a bond between two like atoms of a non-metal or metalloid to those atoms.", "The values leave out spin–orbit coupling.", "The remaining notes are on the crystal's structure and ground state.", "The magnetic orders were compared without spin–orbit coupling, which is strong on Os, and can change which is lowest.", "r²SCAN can choose the wrong magnetic order, or give one to a crystal that really has none."], "caution": "The crystal's structure or ground state is in some doubt; see the notes after the results.", "structure": {"cell": {"a": 5.514, "c": 13.358}, "sites": [["Na", "3a", 0.2721, 0, "1/3"], ["Na", "6c", 0.0964, 0.3843, 0.919], ["Os", "3b", 0.3903, 0, "5/6"], ["O", "3b", 0.7084, 0, "5/6"], ["O", "6c", 0.1622, 0.8395, 0.9403], ["O", "6c", 0.1712, 0.6601, 0.7688]], "relaxed_in": "r²SCAN", "starting_structure": "a calculated one from the Materials Project"}, "values": {"mean_charges_e": {"Na": 0.89, "Os": 2.64, "O": -1.06}, "charges_of_unlike_sites_e": {"O1": -0.98, "O2": -1.06, "O3": -1.1}, "mean_basin_volumes_Å3": {"Na": 8.4, "Os": 11.3, "O": 16.1}}, "ground_state": {"method": "r²SCAN", "program": "our DFT code", "energy_above_hull_meV_per_atom": 0, "magnetic_order": "antiferromagnetic"}, "notes_on_the_results": {"notes": ["The remaining notes are on the crystal's structure and ground state.", "Without a U, the gap in r²SCAN of a compound with moments on an open d shell can be several times too narrow."]}, "run_times": {"this_property": ["Our DFT code, r²SCAN single point with Bader charges (54 atoms, 98 k-points, spin-polarised): 81 s on 16 vCPUs (AMD EPYC)."]}}